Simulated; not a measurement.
{"capacitor": "A film of wurtzite ZnO (0001), 8 cation planes thick, at the polar bulk's lattice, between Re(0001) electrodes", "model": "It's a periodic stack at 0 K, which starts as one domain with abrupt, coherent interfaces, though the search may move their outermost anions. One slab of the electrode joins the film's top to the next image's bottom, which shorts the capacitor. The cell's area is 27.1 Å², each plane has 3 of the film's cations, and the electrodes are strained onto it. Unless a change is named, the film starts stoichiometric, in whole bilayers. Polarisation is counted from the flat, layered form's, so it points to the metal-polar face.", "method": "Plane-wave PAW DFT in VASP 6.6.1 at 520 eV, with 6 irreducible k-points, Gaussian smearing of 0.15 eV and no spin. For each face the learned potential PET-MAD proposed structures, from a basin-hopping search of the registry and the outermost atoms' places, at one orientation of the electrode. Where it found several low ones, they were ranked by three DFT steps each, in a film of 6 cation planes whose middle was held as in the bulk. The whole stack's atoms and its third cell vector were then relaxed in r²SCAN+rVV10, with PET-MAD proposing the steps. Every other method is a single point on that structure. A barrier is the distance from the Fermi level to the film's band edge, extrapolated to its outermost cations along the straight line of the electrostatic potential at its middle's atoms, whose slope is the field. In a polar (001) fluorite that line is fitted with a tail from each face, which falls to 31% a plane, so its field is the one that the middle would have without the faces' distortions. r²SCAN+rVV10's edges are those of a crystal that repeats the film's middle, on a Γ-centred mesh and without spin–orbit coupling. Each other method's edges are those, moved by its difference from r²SCAN+rVV10 in the bulk. r²SCAN+rVV10, PBEsol, LDA and RPBE, whose gaps are too small, are each self-consistent in the whole stack. The values with HSE06's edges keep r²SCAN+rVV10's potential and Fermi level in the stack. The polarisation is the Berry phase of the crystal that repeats the middle, and the displacement field adds the electrons' response to the film's field, by PBEsol's optical permittivity. A layer's offset is null where it lacks a fifth or more of the bulk's anions. A contact is a pair within 1.2 times the sum of its covalent radii, and isn't a bond where anions lie between two metals.", "known_errors": "These ideal interfaces miss our marks against measured ones, which are rough, oxidised and full of defects. Our 52 barriers with HSE06's edges are a mean of 0.6 eV (28%) off, counting three that we couldn't calculate as wholly wrong, and their changes between electrodes 0.47 eV (94%), with 71% of signs right. In GaN the Fermi level always came out too near the valence band, by up to 1.2 eV. In our own tests, HSE06 in the whole stack differed from its edges alone by a mean of 0.15 eV, and by up to 0.7 (25%). An electrode twice as thick moved two stacks' barriers by up to 0.07 eV (3%), and Quantum ESPRESSO matched VASP's PBEsol barriers to a mean of 0.01 eV (under 1%). The barriers' changes on switching also miss our mark. Eight are a mean of 0.7 eV (130%) from measured ones, which is worse than guessing no change. SrRuO₃'s screening length on BaTiO₃ is 2.1 and 3.4 times two measured ones. An electrode twice as thick moved two stacks' changes by 0.05 eV (14 and 10%). Faces of nearly the same energy can have very different barriers, and the search can miss a lower one. Between HfO₂, Hf₀.₅Zr₀.₅O₂ and ZrO₂ on one electrode, beyond the usual shift between those films, 30% of the barriers differed by over 0.25 eV (14% of their mean), and the worst by 2.5 eV, which can reverse the change on switching. So such a difference may come from the face that was found, and not from the film or electrode.", "numerical_checks": "The relaxation took 8 DFT points, and left a largest force of 0.028 eV/Å. A single point with spin ended with no moment over 0.05 µB. A finer k-mesh moves PBEsol's barriers by up to 0.051 eV (7.2% of its gap), and the voltage across the film from 0.706 to 0.720 V (by 2%).", "doubts": ["Some of these results are doubtful; see the notes after them."], "the_film's_bulk": {"lattice": "stress-free", "atoms_in_its_cell": 4, "that_cell's_r²SCAN+rVV10_edges_A": [3.227, 3.227, 5.199], "angles_deg": [90.0, 90.0, 120.0], "gaps_eV": {"r²SCAN+rVV10": 1.19, "PBEsol": 0.71, "LDA": 0.76, "RPBE": 0.91, "HSE06": 2.55}, "the_polar_phase's_r²SCAN+rVV10_polarisation_across_the_film_uC_per_cm2": 85.2, "its_PBEsol_optical_permittivity": 4.97}, "the_electrodes": {"crystal": "hcp Re", "face": "Re(0001)", "r²SCAN+rVV10_bulk_a_b_c_A": [2.756, 2.756, 4.456], "principal_strains_to_fit_the_film_percent": [1.4, 1.4], "atomic_planes": 6, "atoms_in_its_first_plane": {"Re": 4}}, "on_switching": {"about": "The downward state is the upward one inverted. Each polarity has its own lowest interfaces, so these include any change in their bonding or registry, which a real electrode may not follow. The effective screening length is ε₀ times the barrier's change over the displacement field's, and is negative where that bonding outweighs the imperfect screening.", "either_electrode": {"electron_barrier_with_the_polarisation_pointing_away_less_towards_it_eV": {"r²SCAN+rVV10": -0.82, "PBEsol": -0.71, "LDA": -0.69, "RPBE": -0.77, "the_methods_agree_in_sign": "yes", "PBEsol_on_a_finer_k-mesh": -0.72}, "r²SCAN+rVV10_effective_screening_length_A": -0.04}}, "polarised_upwards": {"outcome": "It stays polar, with 103% of the bulk's polarisation across its middle.", "between_the_outermost_cation_planes_A": 18.27, "barriers_at_the_bottom_and_top_eV": {"HSE06's edges on r²SCAN+rVV10's line-up": {"for_electrons": [-0.41, 0.4], "for_holes": [2.96, 2.14]}, "r²SCAN+rVV10": {"for_electrons": [-0.86, -0.04], "for_holes": [2.04, 1.22]}, "PBEsol": {"for_electrons": [-0.96, -0.25], "for_holes": [1.66, 0.96]}, "LDA": {"for_electrons": [-0.94, -0.24], "for_holes": [1.69, 0.99]}, "RPBE": {"for_electrons": [-0.9, -0.13], "for_holes": [1.81, 1.04]}, "PBEsol_on_a_finer_k-mesh": {"for_electrons": [-0.92, -0.2], "for_holes": [1.63, 0.91]}}, "upward_field_in_the_film_MV_per_cm": {"r²SCAN+rVV10": 4.5, "PBEsol": 3.9, "LDA": 3.8, "RPBE": 4.2}, "r²SCAN+rVV10_in_the_middle": {"upward_polarisation_of_its_structure_at_no_field_uC_per_cm2": 87.4, "upward_displacement_field_uC_per_cm2": 89.4, "strain_across_the_film_percent": 0.3}, "r²SCAN+rVV10_cation_planes_from_the_bottom": {"height_A": [0.0, 2.58, 5.19, 7.8, 10.4, 13.0, 15.61, 18.27], "cations'_offset_above_their_layer's_anions_A": [1.01, 0.65, 0.65, 0.65, 0.64, 0.64, 0.64, 0.7], "that_offset_in_the_bulk_A": [0.63, 0.63, 0.63, 0.63, 0.63, 0.63, 0.63, 0.63], "states_at_the_Fermi_level_per_eV_and_cation": [0.034, 0.008, 0.0046, 0.0026, 0.0015, 0.0017, 0.0092, 0.043], "cations'_mean_Bader_charge_e": [0.91, 1.26, 1.26, 1.26, 1.26, 1.26, 1.26, 1.01]}, "r²SCAN+rVV10_interfaces": {"bottom": {"outermost_cations_to_the_electrode's_first_plane_A": 2.59, "that_plane's_buckling_A": 0.16, "outermost_non-metals'_heights_beyond_those_cations_A": {"O": [0.39, 1.31, 1.32]}, "contacts_from_the_film_to_the_electrode": [{"pair": "O–Re", "per_nm2": 25.9, "shortest_and_mean_A": [2.08, 2.13]}, {"pair": "Zn–Re", "per_nm2": 29.6, "shortest_and_mean_A": [2.74, 3.03]}], "this_face_has_reacted": "The electrode took 2 of the film's O in each cell, against 3 of its cations in a plane.", "Bader_charge_of_the_electrode's_nearer_half_e_per_nm2": 6.19, "outermost_non-metals'_mean_Bader_charges_e": {"O": -1.15}, "search": "PET-MAD relaxed 192 structures, and DFT tried 4. In J/m² over the chosen one they had 0.07, 0.08, 0.07, 0.00 in r²SCAN+rVV10, roughly, and -0.14, -0.14, -0.10, 0.00 on PET-MAD."}, "top": {"outermost_cations_to_the_electrode's_first_plane_A": 2.47, "that_plane's_buckling_A": 0.06, "outermost_non-metals'_heights_beyond_those_cations_A": {"O": [-0.7, -0.7, -0.7]}, "contacts_from_the_film_to_the_electrode": [{"pair": "Zn–Re", "per_nm2": 25.9, "shortest_and_mean_A": [2.77, 2.83]}], "Bader_charge_of_the_electrode's_nearer_half_e_per_nm2": -0.84, "outermost_non-metals'_mean_Bader_charges_e": {"O": -1.24}, "search": "PET-MAD relaxed 192 structures, and DFT tried 2. In J/m² over the chosen one they had 0.18, 0.00 in r²SCAN+rVV10, roughly, and -0.23, 0.00 on PET-MAD."}}, "r²SCAN+rVV10_structure": {"formula": "O24Zn24Re24", "cell_A": [[0.0, 5.59, 0.0], [-4.841, 2.795, 0.0], [1.698, 1.074, 34.248]], "atoms_x_y_z_A": "Re -0.19 2.47 -7.01; Re -2.60 3.88 -7.00; Re -2.60 6.68 -6.99; Re -0.17 5.28 -6.98; Re -1.79 5.25 -4.70; Re -4.20 6.64 -4.70; Re -1.76 2.52 -4.68; Re -4.17 3.90 -4.68; Re -0.15 5.30 -2.68; Re -2.56 6.73 -2.65; Re -0.22 2.38 -2.53; Re -2.65 3.78 -2.52; O -1.75 5.35 -1.32; O -4.16 6.72 -1.31; O -3.04 3.41 -0.39; Zn -0.11 0.36 -0.02; Zn -1.42 2.50 0.00; Zn -3.51 5.30 0.02; O -0.08 5.50 1.88; O -3.27 5.53 1.91; O -1.64 2.70 1.99; Zn -3.27 3.63 2.53; Zn -0.05 3.67 2.59; Zn -1.66 6.43 2.61; O -3.29 3.66 4.51; O -0.05 3.67 4.55; O -1.67 6.45 4.56; Zn -1.68 2.74 5.18; Zn -3.29 5.51 5.19; Zn -0.05 5.53 5.20; O -1.67 2.74 7.14; O -3.28 5.52 7.15; O -0.05 5.53 7.16; Zn -1.67 6.47 7.79; Zn -0.05 3.67 7.79; Zn -3.28 3.67 7.81; O -0.06 3.65 9.75; O -1.67 6.45 9.76; O -3.28 3.65 9.77; Zn -0.06 5.51 10.40; Zn -1.67 2.72 10.40; Zn -3.29 5.52 10.40; O -0.06 5.49 12.36; O -3.30 5.51 12.36; O -1.66 2.71 12.37; Zn -1.67 6.44 12.98; Zn -3.29 3.64 12.98; Zn -0.06 3.64 13.04; O -1.67 6.42 14.94; O -3.29 3.62 14.94; O -0.06 3.62 15.02; Zn -0.06 5.52 15.60; Zn -1.71 2.68 15.61; Zn -3.26 5.47 15.61; O -0.06 5.51 17.57; O -1.71 2.66 17.57; O -3.25 5.44 17.57; Zn -0.06 3.61 18.02; Zn -1.68 6.40 18.39; Zn -3.29 3.60 18.40; Re -0.10 0.76 20.72; Re -2.51 2.16 20.72; Re -2.51 4.97 20.73; Re -0.09 3.56 20.78; Re -0.89 2.15 22.81; Re -0.90 4.96 22.81; Re -3.31 3.56 22.81; Re -3.31 6.36 22.82; Re -0.09 3.56 25.12; Re -2.51 4.96 25.13; Re -0.08 0.77 25.14; Re -2.51 2.17 25.14"}}, "notes_on_the_results": {"doubts": ["In this stack, the bottom face reacted in the search and isn't abrupt, as the electrode took 2 of the film's O in each cell, against 3 of its cations in a plane.", "In this stack, in r²SCAN+rVV10 a band edge at a face is within 0.3 eV of the Fermi level or past it, so carriers may spill into the film and screen it more than they would with the true gap."]}, "run_times": ["r²SCAN+rVV10 relaxation of the film's bulk crystal in VASP (4 atoms): 208 s on 32 vCPUs (AMD EPYC).", "r²SCAN+rVV10, PBEsol, LDA, RPBE, TASK band edges of the film's bulk crystal in VASP (4 atoms): 60 s on 32 vCPUs (AMD EPYC).", "HSE06 band edges of the film's bulk crystal in VASP (4 atoms): 144 s on 32 vCPUs (AMD EPYC).", "r²SCAN+rVV10 Berry phases and PBEsol optical permittivity of the film's bulk crystal in VASP (4 atoms): 251 s on 32 vCPUs (AMD EPYC).", "r²SCAN+rVV10 relaxation of an electrode's bulk crystal in VASP (2 atoms): 252 s on 16 vCPUs (AMD EPYC).", "search for an interface's structure with the learned potential PET-MAD, 2 runs (48 atoms): 251 to 328 s each on 32 vCPUs (AMD EPYC).", "first relaxation of a capacitor with the learned potential PET-MAD, 6 runs (60 to 72 atoms): 15 to 21 s each on 8 vCPUs (AMD EPYC).", "r²SCAN+rVV10 relaxation of a capacitor in VASP, with steps from PET-MAD, 7 runs (60 to 72 atoms): 1,154 to 4,485 s each on 32 vCPUs (AMD EPYC, Intel Xeon).", "r²SCAN+rVV10 single point of a capacitor in VASP, with Bader charges by critic2 (72 atoms): 920 s on 32 vCPUs (AMD EPYC).", "PBEsol, LDA, RPBE single points of a capacitor in VASP (72 atoms): 789 s on 32 vCPUs (Intel Xeon).", "PBEsol single point of a capacitor in VASP (72 atoms): 734 s on 32 vCPUs (AMD EPYC).", "r²SCAN+rVV10 single point of a capacitor with spin in VASP (72 atoms): 1,794 s on 32 vCPUs (Intel Xeon).", "r²SCAN+rVV10 band edges and Berry phase of a crystal that repeats the film's middle in VASP (4 atoms): 42 s on 32 vCPUs (AMD EPYC)."]}